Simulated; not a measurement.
{"formula": "NdIrGe", "space_group": "Pnma", "property": "orbital make-up of the electronic states", "method": {"name": "r²SCAN, with Löwdin's projections of the states", "program": "our DFT code", "known_error": "In our tests on 61 crystals, our DFT code and VASP agreed within 0.05 eV on a centre and 1 point on a share nine times in ten, but another choice of orbitals often changes a share by 10 to 60% of itself, and typically moves a centre by 0.1 eV, or by 0.3 for an early metal's d and 0.7 for a metal's p."}, "notes": ["Our DFT code projects the states on free atoms' orbitals, made orthogonal by Löwdin's method, and our own script averages over energy, so counts and shares are approximate.", "A shell's centre is the mean energy of the middle 80% of its filled states, over all its element's atoms, and its marks are the means around their 10% and 90% points. Its count includes its share of the bonds, so a formally empty shell has one too.", "Energies are from the Fermi level, and states are counted down to −12 eV, or −17 for Nd 5d, Ge 4s and Ge 4p. A shell may have gaps between its marks, so its centre is a mean and needn't be a level. Weight in a distant band can pull a mark far out, and the centre too.", "Densities of states are of both spins, and are converged to about 5%, except beside narrow peaks and in dips. Those at the Fermi level are averaged over about 0.1 eV, so beside a steep edge they take in its tail.", "The rest of the states lies in shells that aren't named, such as most elements' outer s, or in no orbital, as between the atoms. Most metals' empty p shells aren't projected on, so their neighbours' counts and shares take in part of that weight.", "The d shell of Nd is wide enough to take in part of the neighbours' states, so its weight in the filled states and at the Fermi level can be too high.", "These states are calculated without spin–orbit coupling, which would split Ir 5d.", "The remaining notes are on the crystal's structure and ground state.", "Nd is calculated as trivalent, with its 4f electrons held in the core, so their moment and levels are left out. Its PAW file is pslibrary's, regenerated with an added f projector that was set by agreement with VASP.", "The ground state's values with spin–orbit coupling are our DFT code's without it, plus the changes that VASP finds in r²SCAN, since our DFT code can't add it with our PAW files that hold 4f electrons in the core."], "caution": "The crystal's structure or ground state is in some doubt; see the notes after the results.", "structure": {"cell": {"a": 7.203, "b": 4.456, "c": 7.498}, "sites": [["Nd", "4c", 0.0164, 0.25, 0.1959], ["Ir", "4c", 0.3036, 0.25, 0.9094], ["Ge", "4c", 0.1779, 0.25, 0.585]], "relaxed_in": "r²SCAN", "starting_structure": "a calculated one from the Materials Project"}, "values": {"filled_shells": {"Nd 5d": {"electrons_per_atom": 2.2, "centre_eV": -2.66, "lower_mark_eV": -7.1, "upper_mark_eV": -0.5}, "Ir 5d": {"electrons_per_atom": 8.1, "centre_eV": -2.61, "lower_mark_eV": -4.3, "upper_mark_eV": -1.1}, "Ge 4s": {"electrons_per_atom": 1.4, "centre_eV": -9.12, "lower_mark_eV": -10.0, "upper_mark_eV": -5.0}, "Ge 4p": {"electrons_per_atom": 2.8, "centre_eV": -3.29, "lower_mark_eV": -5.2, "upper_mark_eV": -0.5}}, "states_at_the_fermi_level_per_eV_per_atom": 0.56, "mean_states_per_eV_per_atom_in_ranges_from_the_fermi_level": {"−1.5 to 0 eV": 0.62, "−0.3 to 0 eV": 0.5, "0 to 0.3 eV": 0.6, "0 to 1.5 eV": 0.43}, "shares_at_the_fermi_level_percent": {"Ir 5d": 30, "Nd 5d": 30, "Ge 4p": 28, "Ge 4s": 2, "the rest": 10}, "states_at_the_fermi_level_per_eV_per_atom_of_its_element": {"Nd 5d": 0.5, "Ir 5d": 0.51, "Ge 4s": 0.035, "Ge 4p": 0.47}}, "ground_state": {"method": "r²SCAN", "program": "our DFT code", "energy_above_hull_meV_per_atom": 11, "magnetic_order_without_4f_moments": "none"}, "notes_on_the_results": {"notes": ["Within 1.5 eV of the Fermi level the density of states, per eV and atom and averaged over about 0.1 eV, is highest (0.84) at −0.65 eV. Within 1.5 eV of the Fermi level it is lowest (0.23) at +1.25 eV.", "The remaining notes are on the crystal's structure and ground state.", "Learned potentials relaxed some other structures of this formula and put them higher, and DFT didn't calculate them, so one may still be lower."]}, "run_times": {"this_property": ["Our DFT code, r²SCAN single point with density of states (12 atoms, 200 k-points, 1,215-point k-mesh for the density of states): 34 s on 16 vCPUs (AMD EPYC)."]}}